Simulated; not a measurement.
{"fragment": "PF3", "formula": "PF3", "face": "Co(0001)", "about": "Part of a network of reactions for the thermal atomic layer deposition of Co on itself. The slab was cut from the crystal at rev-vdW-DF2's lattice (a = 2.478, c = 4.003 Å), and is 6.0 Å thick, with its lowest 50% of atoms held. It's a magnet in rev-vdW-DF2, with up to 1.7 μB on an atom, and the learned potentials that proposed its structures take no spin. In rev-vdW-DF2's tests of this slab with Cl, CO and an adatom, a finer k-mesh than the energies' moved an energy of adsorption by up to 0.02 eV (1.2%), a wider cell (where the site was the same) by 0.01 eV (0.7%), and more held layers by 0.02 eV (0.9%), where the percentages are of those energies' mean size. r²SCAN+rVV10 makes the clean slab a stronger magnet than rev-vdW-DF2 does (1.80 μB an atom against 1.67), and can stand apart on it: counted from CH₄ and H₂, it puts a C atom 0.67 eV higher, against at most 0.13 on the pure metals without spin.", "method": "Plane-wave PAW DFT. rev-vdW-DF2 made the structures and vibrations, from starts that learned potentials proposed, and r²SCAN+rVV10, optB88-vdW and RPBE are single points on those structures. optB88-vdW is close kin to rev-vdW-DF2, so their agreement shows little, and RPBE has no dispersion, so it binds large fragments too weakly. A star marks what is adsorbed. Each fragment is alone in its cell on a clean face, where a film that grows is crowded and rough. Energies are electronic, with no zero-point energy unless they say so. The slab is Co64, with its lowest 32 atoms held, in a cell of 0.85 nm² by 22.5 Å, with a dipole correction. Its k-mesh is 2×2 shifted for structures and 3×3 shifted for energies, which are extrapolated from a Gaussian smearing of 0.2 eV. Each energy had a search for lower electronic states. rev-vdW-DF2's also tested for a magnet, and the other methods have spin only where it found one. Free molecules and solids were relaxed in rev-vdW-DF2 too, in cells and meshes of their own, and each method has one cutoff for them and the slab. Atoms count as bonded within 1.22 times the sum of their covalent radii plus 0.1 Å, and hollows of different stacking aren't told apart. Wavenumbers are with the slab held still, so by the reduced mass the stretch of a bond to one of its atoms is too low, by up to about half where that atom is much the lighter.", "search": "The learned potential PET-MAD relaxed 112 starts, which were made by docking it at random sites. It then tried 64 changes to the lowest. Another learned potential relaxed 144 more starts. DFT relaxed 5 of the proposed structures.", "known_errors": ["Against 9 binding energies of H, O and small molecules on Ru, Rh and Ir, derived from measurements, the mean absolute error was 0.33 eV (29% of the mean size) in rev-vdW-DF2, 0.49 (43%) in r²SCAN+rVV10, 0.33 (29%) in optB88-vdW and 0.29 (25%) in RPBE. In rev-vdW-DF2, all of them were too strong. RPBE's error is mostly that of NH₃ and two alkanes, which it binds too weakly or not at all. In rev-vdW-DF2, 7 differences between them of over 0.2 eV (0.61 on average) were 25% off, and 100% had the right sign. So rev-vdW-DF2 missed our pass mark (0.2 eV and 25%, with differences under 50% off and 85% right in sign). Trends between faces are barely tested. No measured case had a halogen, a precursor or a large ligand, or was on Mo or a compound.", "A random 75 early fragments were searched again, about three times as hard and from another seed. In rev-vdW-DF2 that found a state over 0.1 eV lower (3% of a mean formation energy) in 6 of them, by at most 0.8 eV. The larger ones among them had had about 50 to 65 starts on PET-MAD, where later ones have 112."], "first_starts_that_became_something_else_on_PET-MAD": {"PF2* + F*": 29, "PF* + 2 F*": 2}, "adsorption_energy_eV": {"reaction": "PF3(g) → PF3*", "rev-vdW-DF2": -1.5, "r²SCAN+rVV10": -1.77, "optB88-vdW": -1.48, "RPBE": -0.85, "range": "0.92 eV, 66% of their mean size (0.29 eV without RPBE)", "signs": "agree"}, "formation_energy_eV": {"reaction": "3 HF(g) + PH3(g) → PF3* + 3 H2(g)", "rev-vdW-DF2": -2.9, "r²SCAN+rVV10": -3.17, "optB88-vdW": -3.02, "RPBE": -1.87, "range": "1.30 eV, 47% of their mean size (0.27 eV without RPBE)", "signs": "agree"}, "desorption": {"about": "Whole, by detailed balance with an ideal gas, assuming that every collision sticks with no barrier, on 15 sites a nm². It may react sooner. The adsorbate's atoms vibrate harmonically on a rigid slab, with imaginary modes and those under 50 cm⁻¹ raised to that, which understates the entropy of what is loosely bound.", "°C": [200, 300, 400], "rev-vdW-DF2_zero_point_change_on_adsorbing_eV": 0.05, "free_energy_of_adsorption_at_10_Pa_eV": {"rev-vdW-DF2": [-0.23, 0.02, 0.26], "r²SCAN+rVV10": [-0.51, -0.26, -0.01], "optB88-vdW": [-0.22, 0.03, 0.27], "RPBE": [0.41, 0.66, 0.9]}, "log10_rate_constant_per_s": {"rev-vdW-DF2": [1.5, 4.0, 5.8], "r²SCAN+rVV10": [-1.5, 1.6, 3.8], "optB88-vdW": [1.6, 4.1, 5.9], "RPBE": [8.3, 9.7, 10.6], "range": [9.8, 8.1, 6.8], "range_without_RPBE": [3.1, 2.5, 2.1]}}, "in_rev-vdW-DF2": {"bonded": "P to 1 Co", "bonds_to_the_slab_Å": {"P2–Co(s)": [2.06]}, "own_bonds_Å": {"F1–P2": 1.59, "P2–F3": 1.59, "P2–F4": 1.59}, "bader_charge_e": -0.12, "bader_charges_e": {"F1": -0.8, "P2": 2.29, "F3": -0.8, "F4": -0.8}, "work_function_eV": {"clean": 5.21, "with_it": 5.41}, "d_band_centre_of_the_bonded_atoms_when_clean_eV": -1.39, "moment_of_the_cell_μB": {"clean": 106.89, "with_it": 106.15}, "largest_move_of_a_slab_atom_Å": 0.1, "wavenumbers_cm-1": "19 36 37 178 179 194 344 344 485 796 796 799", "structure_Å": "F1 0.00 0.00 2.96; P2 -1.37 0.08 2.16; F3 -1.98 1.31 2.96; F4 -2.12 -1.06 2.96; Co(s) -1.38 0.08 0.10"}, "run_times": ["a search for a fragment's poses with the learned potential PET-MAD (68 atoms): 692 s on 16 vCPUs (Intel Xeon).", "relaxations with a learned potential, and not DFT (68 atoms): 27 s on one shared H100.", "rev-vdW-DF2 relaxation of a slab, 6 runs (64 to 68 atoms): 82 to 362 s each on 16 vCPUs (AMD EPYC, Intel Xeon).", "rev-vdW-DF2 single point on a slab, with a search for lower electronic states, 3 runs (64 to 68 atoms): 138 to 340 s each on 16 vCPUs (Intel Xeon).", "r²SCAN+rVV10 single point on a slab, with a search for lower electronic states, 2 runs (64 to 68 atoms): 241 to 296 s each on 16 vCPUs (AMD EPYC).", "optB88-vdW single point on a slab, with a search for lower electronic states, 2 runs (64 to 68 atoms): 179 to 277 s each on 16 vCPUs (AMD EPYC, Intel Xeon).", "RPBE single point on a slab, with a search for lower electronic states, 2 runs (64 to 68 atoms): 124 to 132 s each on 16 vCPUs (AMD EPYC).", "rev-vdW-DF2 force constants of an adsorbate by finite differences in the DFT code (68 atoms): 639 s on 16 vCPUs (AMD EPYC)."]}